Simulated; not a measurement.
{"formula": "Sr2RhF7", "space_group": "P2_1/c", "property": "surface energy and band edges", "of": {"face": "(1 0 2)", "termination": "4 F, with F at 0.27 Å beneath it as cut"}, "method": {"name": "r²SCAN on a slab, with HSE06 for the band edges that are marked so", "program": "dft", "known_error": "In our tests on ten faces, ionisation energies were on average 0.4 eV off in HSE06 and 0.8 in r²SCAN, and up to 1.1 and 1.7 too low (MgO), and seven faces' affinities 0.3 and 0.4 eV off on average, and up to 0.9 and 1.2; the surface energy is untested."}, "notes": ["The band edges are the crystal's own, and leave out the face's states in the gap.", "The cut breaks 14.6 Sr–F (2.36 to 2.90 Å) and 2.4 Rh–F (1.99 Å) bonds per nm², for the two new faces together.", "The slab is bare and stoichiometric. A learned potential (PET-OMat) chose its cut and starting positions, from which r²SCAN relaxed it, with its middle held. A reconstruction may have been missed.", "The remaining notes are on the crystal's structure and ground state.", "In our tests on compounds of Rh, Ir, Pd, Pt or Au with oxygen or a halogen, the gap in r²SCAN was typically 30 to 50% narrower than HSE06's, which may itself be too wide."], "caution": "Some of these results are doubtful; see the notes after them.", "structure": {"cell": {"a": 5.513, "b": 11.676, "c": 8.63, "beta": 90.76}, "sites": [["Sr", "4e", 0.2259, 0.0595, 0.1542], ["Sr", "4e", 0.2328, 0.7078, 0.054], ["Rh", "4e", 0.3121, 0.1327, 0.6796], ["F", "4e", 0.0128, 0.227, 0.7132], ["F", "4e", 0.1043, 0.6054, 0.5114], ["F", "4e", 0.1334, 0.5149, 0.1762], ["F", "4e", 0.2367, 0.1642, 0.4585], ["F", "4e", 0.3851, 0.5543, 0.8734], ["F", "4e", 0.4189, 0.1017, 0.8966], ["F", "4e", 0.4864, 0.7243, 0.313]], "relaxed_in": "r²SCAN", "starting_structure": "a calculated one from the Materials Project", "slab": {"atoms": 240, "thickness_A": 20.3, "surface_cell": {"a": 11.68, "b": 14.09, "gamma": 90.0}}}, "values": {"surface_energy_J_per_m2": 0.61, "ionisation_energy_eV": 6.94, "electron_affinity_eV": 4.31, "ionisation_energy_hse06_eV": 8.22, "electron_affinity_hse06_eV": 3.69, "gap_at_face_eV": 2.1, "filled_surface_states_above_valence_top_eV": 0.52, "tensile_surface_stress_averaged_over_directions_N_per_m": 1.5, "outer_atoms_move_out_from_slab_middle_A": {"F": {"least": -0.25, "greatest": 0.58}}}, "ground_state": {"method": "r²SCAN", "program": "dft", "energy_above_hull_meV_per_atom": 0, "magnetic_order": "none"}, "notes_on_the_results": {"notes": ["Relaxing forms new Rh–F bonds of 1.96 Å in place of severed ones.", "It moves F atoms by up to 1.7 Å, so the values are of a face that has rearranged, and may no longer end as it was cut.", "The surface energy isn't converged with thickness: a thinner slab gives 0.71 J/m².", "The gap at the face isn't converged with thickness: a thinner slab's is at most 0.97 eV.", "Another cut of this face gives 0.62 J/m²."]}, "run_times": {"this_property": ["The learned potential PET-OMat, first guess at the structure, which DFT may not use (40 atoms): 13 s on 4 vCPUs (AMD EPYC).", "The learned potential PET-OMat, screening and relaxations of candidate slabs, 5 runs: from 6 s (at most 128 atoms) to 12 min (at most 128 atoms, 12 faces) on 16 vCPUs (AMD EPYC), summing to 26 min.", "r²SCAN relaxation in a fixed cell, 8 runs (cell with vacuum): from 82 s (80 atoms, 6 k-points, 7 steps) to 11 min (240 atoms, 4 k-points, 20 steps) on 16 vCPUs, summing to 36 min.", "r²SCAN single point, 16 runs: from 8 s (40 atoms, 32 k-points) to 7.5 min (240 atoms, 6 k-points, cell with vacuum) on 16 vCPUs, summing to 20 min.", "r²SCAN single point with band energies, 4 runs (cell with vacuum): from 2.7 min (120 atoms, 8 k-points, bands at 22 k-points) to 11 min (240 atoms, 4 k-points, bands at 12 k-points) on 16 vCPUs, summing to 30 min.", "r²SCAN single point with band energies, 2 runs (40 atoms, bands at 1 k-point): 31 s (12 k-points) and 39 s (16 k-points) on 4 vCPUs (Intel Xeon).", "HSE06 single point with band energies (40 atoms, 16 k-points, bands at 1 k-point): 17 s on 32 vCPUs (AMD EPYC).", "HSE06 single point, 4 runs (cell with vacuum): from 2.3 min (80 atoms, 6 k-points) to 9.5 min (160 atoms, 2 k-points) on 16 vCPUs, summing to 23 min.", "Together these used 36 vCPU-hours.", "These runs were for 4 cuts of its faces together."]}}